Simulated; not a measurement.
{"formula": "CaY2Mg5", "space_group": "I4/mmm", "property": "electric field gradients and quadrupole couplings", "method": {"name": "r²SCAN", "program": "dft", "known_error": "In our tests on 74 crystals, none a known magnet or with a U, 83 quadrupole couplings lay typically 10% from the measured ones, but small ones can be far off, and in four salts with nearly degenerate d orbitals Fe's Mössbauer splittings were mostly 1.6 to 3 times too large."}, "notes": ["The gradients are for atoms at rest. Vzz is the tensor's principal value of largest size. A coupling is the size of eQVzz/h, for the isotope's tabulated quadrupole moment Q (Stone, IAEA, INDC(NDS)-0833, 2021). A site's number counts its element's sites in the structure's order.", "The gradients are those of the magnetic state, whose order, uneven filling of the orbitals or slight distortion can give a site a gradient or an asymmetry that the structure's symmetry forbids. Where it makes a site's atoms differ, the largest is given. An NQR line leaves out the hyperfine field of that order, which would split it."], "caution": "Some of these results are doubtful; see the notes after them.", "structure": {"cell": {"a": 5.303, "c": 15.384}, "sites": [["Ca", "2a", 0, 0, 0], ["Y", "4e", 0, 0, 0.2578], ["Mg", "2b", 0, 0, 0.5], ["Mg", "8g", 0, 0.5, 0.1214]], "relaxed_in": "r²SCAN", "starting_structure": "a calculated one from the Alexandria database"}, "values": {"sites": {"Ca": {"Vzz_1e21_V_per_m2": -0.83, "asymmetry": 0.0, "isotope": "43Ca", "quadrupole_coupling_size_MHz": 0.82, "highest_NQR_line_MHz": 0.176}, "Y": {"Vzz_1e21_V_per_m2": 1.38, "asymmetry": 0.0}, "Mg1": {"Vzz_1e21_V_per_m2": -0.18, "asymmetry": 0.0, "Vzz_axis": "along c", "isotope": "25Mg", "quadrupole_coupling_size_MHz": 0.885, "highest_NQR_line_MHz": 0.266}, "Mg2": {"Vzz_1e21_V_per_m2": -0.04, "asymmetry": 0.77, "Vzz_axis": "along c", "isotope": "25Mg", "quadrupole_coupling_size_MHz": 0.213, "highest_NQR_line_MHz": 0.058}}}, "ground_state": {"method": "r²SCAN", "program": "dft", "energy_above_hull_meV_per_atom": 51, "magnetic_order": "antiferromagnetic", "kind_of_order_is_decided_in_this_method": false}, "notes_on_the_results": {"notes": ["At Mg1, a coarser mesh of k-points changes the gradient by 13%.", "At Mg2, a coarser mesh of k-points changes the gradient by 14%.", "At Ca and Y, a coarser mesh of k-points may change the gradient by up to a quarter, or by 0.04 × 10²¹ V/m² where it is small.", "The remaining notes are on the crystal's structure and ground state.", "The magnetic order is undecided, since the lowest states are too close to rank with confidence. DFT often gives a metal weak moments that the real one lacks, so this one's may not be real."]}, "run_times": {"this_property": ["r²SCAN single point with electric field gradients, 2 runs (16 atoms, spin-polarised): 24 s (196 k-points) and 36 s (432 k-points) on 16 vCPUs (AMD EPYC)."]}}